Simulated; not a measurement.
{"formula": "V4WMo5", "space_group": "P4/mmm", "property": "Bader charges", "method": {"name": "r²SCAN, with Bader's analysis of the density", "program": "our DFT code", "known_error": "In our tests on over 100 crystals, our DFT code's and VASP's mean charges of an element differed by 0.01 e in the median, and by about 0.3 e at most, in perchlorates, where our DFT code's match a calculation with all the electrons."}, "notes": ["Sites are numbered by element in the order of the structure's list, and are given only where an element's atoms differ by 0.05 e or more.", "A Bader charge is not an oxidation state: in a salt it's usually smaller, and in an alloy it also counts how the atoms share the space.", "Our own script averages the atoms' charges, and gives any maximum of the density on a bond between two like atoms of a non-metal or metalloid to those atoms.", "Electrons between the atoms, as in an electride, count as an atom's unless the density has a maximum there.", "The values leave out spin–orbit coupling."], "structure": {"cell": {"a": 3.083, "c": 15.363}, "sites": [["V", "2g", 0, 0, 0.2032], ["V", "2g", 0, 0, 0.401], ["W", "1a", 0, 0, 0], ["Mo", "1d", 0.5, 0.5, 0.5], ["Mo", "2h", 0.5, 0.5, 0.1038], ["Mo", "2h", 0.5, 0.5, 0.302]], "relaxed_in": "r²SCAN", "starting_structure": "a calculated one from the Alexandria database"}, "values": {"mean_charges_e": {"V": 0.66, "W": -0.13, "Mo": -0.5}, "charges_of_unlike_sites_e": {"Mo1": -0.65, "Mo2": -0.28, "Mo3": -0.64}, "mean_basin_volumes_Å3": {"V": 10.8, "W": 16.2, "Mo": 17.3}}, "ground_state": {"method": "r²SCAN", "program": "our DFT code", "energy_above_hull_meV_per_atom": 12, "magnetic_order": "none"}, "run_times": {"this_property": ["Our DFT code, r²SCAN single point with Bader charges (10 atoms, 576 k-points): 37 s on 4 vCPUs (AMD EPYC)."]}}